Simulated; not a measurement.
{"formula": "MgNi4CoO8", "space_group": "P-1", "property": "orbital make-up of the electronic states", "method": {"name": "r²SCAN+U (U = 2.4 eV on Ni and 2.3 eV on Co), with Löwdin's projections of the states", "program": "our DFT code", "known_error": "In our tests on eleven compounds of Cr to Ni, VASP's U, which acts on other orbitals than our DFT code's, gave the d states 1 to 9 points more of the valence edge, in one made the lowest empty state another band's, and moved the d states' centre up by up to 0.4 eV and the anion's p down by up to 0.6 in the five where those were compared, while another choice of orbitals often changes a share by 10 to 60% of itself."}, "notes": ["Our DFT code projects the states on free atoms' orbitals, made orthogonal by Löwdin's method, and our own script averages over energy, so counts and shares are approximate.", "A shell's centre is the mean energy of the middle 80% of its filled states, over all its element's atoms, and its marks are the means around their 10% and 90% points. Its count includes its share of the bonds, so a formally empty shell has one too.", "What a shell has below the lowest energy that is counted, as in the 2s bands of N, O and F, is left out, so its count can be short.", "Energies are from the valence-band top, and states are counted down to −12 eV. A shell may have gaps between its marks, so its centre is a mean and needn't be a level. Weight in a distant band can pull a mark far out, and the centre too.", "The U lowers the filled states of the shell that it acts on and raises the empty ones, so these figures depend on its size.", "The shares of the highest filled and the lowest empty state are means over any states that are degenerate with them. Those within 0.3 eV can differ, since a flatter band nearby can outweigh that state.", "The rest of the states lies in shells that aren't named, such as most elements' outer s, or in no orbital, as between the atoms. Most metals' empty p shells aren't projected on, so their neighbours' counts and shares take in part of that weight.", "The remaining notes are on the crystal's structure and ground state.", "In our tests on oxides, the gap in r²SCAN with a U missed measured ones by 0.5 eV on average, and was about as often too wide as too narrow.", "r²SCAN+U can choose the wrong magnetic order, or give one to a crystal that really has none."], "caution": "The crystal's structure or ground state is in some doubt; see the notes after the results.", "structure": {"cell": {"a": 5.733, "b": 5.815, "c": 5.828, "alpha": 89.69, "beta": 119.52, "gamma": 119.59}, "sites": [["Mg", "1a", 0, 0, 0], ["Ni", "1d", 0.5, 0, 0], ["Ni", "1f", 0.5, 0, 0.5], ["Ni", "1g", 0, 0.5, 0.5], ["Ni", "1h", 0.5, 0.5, 0.5], ["Co", "1b", 0, 0, 0.5], ["O", "2i", 0.0009, 0.7749, 0.7273], ["O", "2i", 0.0441, 0.7941, 0.2951], ["O", "2i", 0.4634, 0.2097, 0.7086], ["O", "2i", 0.5011, 0.2276, 0.2726]], "relaxed_in": "r²SCAN+U (U = 2.4 eV on Ni and 2.3 eV on Co)", "starting_structure": "a calculated one from the Materials Project"}, "values": {"filled_shells": {"Ni 3d": {"electrons_per_atom": 8.1, "centre_eV": -2.95, "lower_mark_eV": -5.7, "upper_mark_eV": -1.0}, "Co 3d": {"electrons_per_atom": 6.9, "centre_eV": -3.85, "lower_mark_eV": -6.4, "upper_mark_eV": -1.4}, "O 2p": {"electrons_per_atom": 5.1, "centre_eV": -3.38, "lower_mark_eV": -6.0, "upper_mark_eV": -0.9}}, "shares_within_0.3_eV_of_the_valence_band_top_percent": {"O 2p": 65, "Ni 3d": 30, "Co 3d": 3, "the rest": 2}, "shares_within_0.3_eV_of_the_conduction_band_bottom_percent": {"Co 3d": 50, "O 2p": 27, "Ni 3d": 20, "the rest": 4}, "shares_of_the_highest_filled_state_percent": {"O 2p": 67, "Ni 3d": 31, "Co 3d": 1, "the rest": 2}, "shares_of_the_lowest_empty_state_percent": {"O 2p": 36, "Ni 3d": 32, "Co 3d": 24, "the rest": 9}, "other_spins_edge_below_the_valence_band_top_eV": 0.12, "other_spins_edge_above_the_conduction_band_bottom_eV": 0.17, "top_and_bottom_have_opposite_spins": true}, "ground_state": {"method": "r²SCAN+U", "program": "our DFT code", "energy_above_hull_meV_per_atom": 30, "magnetic_order": "ferrimagnetic"}, "notes_on_the_results": {"notes": ["The remaining notes are on the crystal's structure and ground state.", "Learned potentials relaxed some other structures of this formula and put them higher, and DFT didn't calculate them, so one may still be lower.", "The electrons with a U may settle in several states, and this is the lowest that a search found in this cell."]}, "run_times": {"this_property": ["Our DFT code, r²SCAN+U single point with density of states (14 atoms, 150 k-points, 2,016-point k-mesh for the density of states, spin-polarised): 2.4 min on 16 vCPUs (AMD EPYC)."]}}